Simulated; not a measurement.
{"formula": "AgAu2In2", "space_group": "Pmmn", "property": "plasma frequency and Fermi velocity", "method": {"name": "r²SCAN", "program": "The DFT code and BoltzTraP2 26.3.1", "known_error": "In our tests on 28 metals, its plasma frequencies missed the measured ones by 13% in the median and were mostly too high, most of all in the magnets Fe and FeSn, at 1.7 and 2.6 times the measured."}, "notes": ["BoltzTraP2 interpolated the bands from 1155 irreducible k-points. The sums over the Fermi surface are at 300 K, without spin–orbit coupling. The plasma frequency is Drude's, unscreened. All electrons are taken to have one mean free path λ, which isn't calculated. Correlations that make electrons heavier are left out."], "structure": {"origin_choice": 2, "cell": {"a": 4.566, "b": 4.646, "c": 9.937}, "sites": [["Ag", "2a", 0.25, 0.25, 0.1768], ["Au", "2b", 0.25, 0.75, 0.3415], ["Au", "2b", 0.25, 0.75, 0.9968], ["In", "2a", 0.25, 0.25, 0.4901], ["In", "2a", 0.25, 0.25, 0.826]], "relaxed_in": "r²SCAN", "starting_structure": "a calculated one from the Alexandria database"}, "values": {"plasma_frequency_eV": 6.98, "rms_fermi_velocity_1e5_m_per_s": 11.3, "resistivity_times_mean_free_path_1e-16_ohm_m2": 11.8, "lowest_plasma_frequency_eV": 6.0, "highest_plasma_frequency_eV": 7.7, "resistivity_times_mean_free_path_along_best_axis_1e-16_ohm_m2": 9.8, "resistivity_times_mean_free_path_along_worst_axis_1e-16_ohm_m2": 16.0}, "ground_state": {"method": "r²SCAN", "program": "dft", "energy_above_hull_meV_per_atom": 31, "magnetic_order": "none"}, "notes_on_the_results": {"notes": ["The plasma frequency is 7.70 eV along a, 7.12 along b and 6.00 along c, with a root mean square of 6.98. On their own k-mesh, these sums have 0.31 states per eV and atom at the Fermi level.", "The resistivity times λ is 9.80 × 10⁻¹⁶ Ω m² along a, 11.1 along b and 16.0 along c, with a harmonic mean of 11.8."]}, "run_times": {"this_property": ["r²SCAN single point with band energies, 8 runs (10 atoms, 216 k-points): from 9 s (bands at 75 k-points) to 31 s (bands at 320 k-points) on 16 vCPUs, summing to 2.7 min.", "BoltzTraP2, band interpolation and Boltzmann transport, 4 runs (10 atoms, 8 bands): from 12 s (75 irreducible k-points) to 24 s (1,155 irreducible k-points) on 4 vCPUs (AMD EPYC), summing to 67 s.", "Together these used 47 vCPU-minutes."]}}